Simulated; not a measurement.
{"formula": "Sb2Te3", "space_group": "R-3m", "property": "a dopant's or impurity's charge states, levels and formation energy", "of": {"defect": "N on Te's site", "site": ["Te", "6c", 0, 0, 0.2145]}, "series": ["Guests on Te's site in Sb2Te3 (R-3m)", "N on Te's site in different crystals"], "results": {"r²SCAN+rVV10": {"method": {"name": "r²SCAN+rVV10 supercell at one k-point, searched from several starting structures in PBEsol, corrected for its size, and set against HSE06's band edges, with the energies of the states that are stable or nearly so from a larger supercell of 95 atoms at four k-points", "program": "VASP 6.6.1 for the supercells and the alignment of the band edges, and our DFT code for the host's permittivities, gap in HSE06 and competing phases, with our own scripts for the search, the relaxations and the size correction", "known_error": "As it's run here, 23 levels of single acceptors were 0.20 eV from measured ones on average, or 48% of their mean depth, and mostly too deep. It gave no value for 1 more, which may be the harder ones. For impurities of all sorts it missed our pass mark in Ge, since it lacked over a fifth of the levels and it often mistook the change from one guest to another: 29 levels were 24% of the gap off on average, and mostly too high. The tests of the method as it's run here weren't blind: the calculation, and our rules for which values count, were refined after results on those cases had been seen, though nothing was fitted to them. With earlier builds and no larger supercell, a blind test missed our pass mark on 15 acceptors, whose depths were 0.20 eV from measured ones on average (75% of the mean depth), and mostly too large. Formation energies were checked only for 8 interstitial 3d metals in Si, and were 0.43 eV (16%) from measured ones on average, and mostly too low.", "formation_energies": "They are VASP's, all raised by 0.16 eV, which is our DFT code's difference from it on single points at a charge of −1, each with its own elements. That is because VASP's PAW files here are lighter."}, "values": {"host_band_gap_in_HSE06_eV": 0.43, "stable_charges": [0, -1], "transition_levels": [{"charges": "0/-1", "rests_on": "a hydrogen-like model with r²SCAN's band mass", "above_valence_band_eV": 0.0, "below_conduction_band_eV": 0.43, "kind": "shallow acceptor"}], "formation_energy_with_fermi_level_at_valence_band_top_eV": {"0": 3.01, "-1": 3.01}, "formation_energy_with_fermi_level_in_mid_gap_eV": 2.79, "growth_for_these_energies": {"favours_the_defect": "most", "chemical_potentials_from_elements_at_0_K_eV": {"N": -1.03, "Te": -0.22}, "in_equilibrium_with": ["N₂ gas at 1000 K and 1 bar", "elemental Sb"]}}, "bader_charges": {"method": "Bader's partition of r²SCAN+rVV10's density in our DFT code, on VASP's structures and spins, in units of e. They are usually much smaller than formal charges.", "by_the_cell's_charge": {"−1": {"guest": -1.45, "atom_that_it_replaces": -0.35, "nearest_neighbours": [{"element": "Sb", "count": 3, "mean_charge": 0.91, "in_the_perfect_crystal": 0.59}]}}}, "second_code": {"method": "Our DFT code repeated the stable states in r²SCAN+rVV10 as single points on VASP's structures and spins, with its own PAW files and its own energies of the elements. It then searched each for a lower electronic state, with the spin free and the atoms held. The structures, the band edges, any change in a larger supercell and any hydrogen-like estimate are taken from the first calculation, so those aren't checked.", "formation_energy_from_the_elements_in_mid_gap": {"VASP_eV": 1.82, "dft_eV": 1.98, "difference_as_percent": 8.7}, "search_by_charge": {"−1": "It found no state more than 0.05 eV lower."}}}, "HSE06": {"method": {"name": "HSE06 supercell at one k-point, with the atoms relaxed from where r²SCAN+rVV10 left them after a search in PBEsol, and corrected for its size, with r²SCAN+rVV10's changes of energy in a larger supercell of 95 atoms at four k-points", "program": "Our DFT code, after the semilocal runs in VASP 6.6.1, with our own scripts for the search, the relaxations and the size correction", "known_error": "As it's run here, 22 levels of single acceptors were 0.12 eV from measured ones on average, or 29% of their mean depth. It gave no value for 2 more, which may be the harder ones. For impurities of all sorts it missed our pass mark in Ge, since it lacked over a fifth of the levels and it often mistook the change from one guest to another: 30 levels were 24% of the gap off on average, and mostly too high. The tests of the method as it's run here weren't blind: the calculation, and our rules for which values count, were refined after results on those cases had been seen, though nothing was fitted to them."}, "values": {"host_band_gap_eV": 0.47, "stable_charges": [0, -1], "transition_levels": [{"charges": "0/-1", "rests_on": "a hydrogen-like model with r²SCAN's band mass", "above_valence_band_eV": 0.0, "below_conduction_band_eV": 0.47, "kind": "shallow acceptor"}]}}, "DD-RSH-CAM": {"method": {"name": "DD-RSH-CAM supercell at one k-point, with the atoms relaxed from where r²SCAN+rVV10 left them after a search in PBEsol, and corrected for its size, with r²SCAN+rVV10's changes of energy in a larger supercell of 95 atoms at four k-points", "program": "Our DFT code, after the semilocal runs in VASP 6.6.1, with our own scripts for the search, the relaxations and the size correction", "known_error": "As it's run here, 20 levels of single acceptors were 0.53 eV from measured ones on average, or 122% of their mean depth, and mostly too deep. We count that as a miss. It gave no value for 4 more, which may be the harder ones. For impurities of all sorts it missed our pass mark in Ge, since it lacked over a fifth of the levels and it often mistook the change from one guest to another: 30 levels were 23% of the gap off on average, and mostly too high. The tests of the method as it's run here weren't blind: the calculation, and our rules for which values count, were refined after results on those cases had been seen, though nothing was fitted to them."}, "values": {"host_band_gap_eV": 0.28, "stable_charges": [0, -1], "transition_levels": [{"charges": "0/-1", "rests_on": "a hydrogen-like model with r²SCAN's band mass", "above_valence_band_eV": 0.0, "below_conduction_band_eV": 0.28, "kind": "shallow acceptor"}]}}}, "agreement": "The functionals r²SCAN+rVV10, HSE06 and DD-RSH-CAM agree that this defect can turn negative (an acceptor level), and that it is stable at a charge of 0 and −1. A level counts here however deep it is, and needn't dope the crystal. The one level that can be compared is (0/−1): r²SCAN+rVV10, HSE06 and DD-RSH-CAM make it shallow by the same hydrogen-like model, and differ by under 1% of the gap. These results aren't independent: the hybrids start from r²SCAN+rVV10's structures and spins, or from each other's, and try no other charge, and r²SCAN+rVV10 takes HSE06's band edges.", "formation_energy_from_the_elements_in_mid_gap": {"about": "The guest comes from its element at 0 K, and any atom that it replaces returns to its own, so no compound limits their chemical potentials. The Fermi level is in the middle of HSE06's gap, and each method has its own lowest charge there. The elements have r²SCAN's structures and magnetic orders in each method, but for weak moments and moves worth under 0.05 eV, and any change that r²SCAN found in a larger supercell is added in each. Unless it's noted otherwise, the r²SCAN and rev-vdW-DF2 values are VASP's, shifted by our DFT code's difference from it on single points in r²SCAN. The HSE06 value comes from the same code and supercells as its levels, with no dispersion forces. The rev-vdW-DF2 value comes from single points in VASP on r²SCAN's structures and spins, at each charge within 0.5 eV of the lowest in r²SCAN. HSE06's and rev-vdW-DF2's formation energies haven't been checked against measurements.", "r²SCAN+rVV10": {"program": "VASP, shifted towards our DFT code", "charge": -1, "energy_eV": 1.98}, "HSE06": {"program": "our DFT code", "charge": -1, "energy_eV": 2.17, "by_charge_with_fermi_level_at_valence_band_top_eV": {"−1": 2.41}}, "rev-vdW-DF2": {"program": "VASP, shifted towards our DFT code", "charge": -1, "energy_eV": 1.83}, "agreement": {"on_the_sign": "they agree", "spread_eV": 0.34, "spread_as_percent_of_the_mean_size": 17}}, "explaining_quantities": {"about": "These are for the first supercell, and the charges that came out stable, except those whose energy is only an estimate. Each functional relaxes from the last one's structure, and stops once it's predicted to gain under 8 meV more (16 in r²SCAN, after its first step), so distances may be a few hundredths of an Å off its own minimum, or still the last one's. One k-point can split bonds that should be equal, by as much as 6% for a soft centre in a narrow gap, and so a splitting of that size doesn't show a real distortion. A guest's move off its site may be false too. Orbitals are Kohn–Sham ones at the supercell's one k-point, which misses the band edges, and count from that functional's own valence-band top with no correction for the cell's charge, so they aren't transition levels. The nearest atoms needn't all be bonded.", "host_band_edges_on_r²SCAN+rVV10's_structure_with_the_mean_potentials_aligned": {"r²SCAN+rVV10": {"valence_band_top_eV": 0.0, "conduction_band_bottom_eV": 0.26}, "HSE06": {"valence_band_top_eV": -0.16, "conduction_band_bottom_eV": 0.27}}, "host_static_permittivity_in_r²SCAN_principal_values": [32.1, 232.4, 232.4], "r²SCAN+rVV10": {"moments_and_shares": "within VASP's atomic spheres", "nearest_atoms_of_the_replaced_atom_Å": {"Sb": [2.98, 3.01, 3.02]}, "by_charge": {"-1": {"nearest_atoms_Å": {"Sb": [2.13, 2.14, 2.15]}, "guest_off_its_site_Å": 1.04, "largest_move_of_a_host_atom_Å": 0.49, "the_cell's_moment_μB": 0, "highest_filled_orbital": {"eV": -0.3, "percent_on_the_guest": 0}, "lowest_empty_orbital": {"eV": 0.29, "percent_on_the_guest": 3}}}}, "HSE06": {"moments_and_shares": "Hirshfeld's and Voronoi's, in our DFT code", "nearest_atoms_of_the_replaced_atom_Å": {"Sb": [2.97, 3.0, 3.0]}, "by_charge": {"-1": {"nearest_atoms_Å": {"Sb": [2.11, 2.12, 2.13]}, "guest_off_its_site_Å": 1.04, "largest_move_of_a_host_atom_Å": 0.54, "the_cell's_moment_μB": 0, "highest_filled_orbital": {"eV": -0.29, "percent_on_the_guest": 0}, "lowest_empty_orbital": {"eV": 0.58, "percent_on_the_guest": 2}}}}, "DD-RSH-CAM": {"moments_and_shares": "Hirshfeld's and Voronoi's, in our DFT code", "nearest_atoms_of_the_replaced_atom_Å": {"Sb": [2.98, 3.0, 3.01]}, "by_charge": {"-1": {"nearest_atoms_Å": {"Sb": [2.12, 2.12, 2.14]}, "guest_off_its_site_Å": 1.04, "largest_move_of_a_host_atom_Å": 0.5, "the_cell's_moment_μB": 0, "highest_filled_orbital": {"eV": -0.31, "percent_on_the_guest": 0}, "lowest_empty_orbital": {"eV": 0.38, "percent_on_the_guest": 2}}}}}, "structure": {"host": {"relaxed_in": "r²SCAN+rVV10", "relaxed_by": "our DFT code", "cell": {"a": 4.286, "c": 30.922}, "sites": [["Sb", "6c", 0, 0, 0.3973], ["Te", "3a", 0, 0, 0], ["Te", "6c", 0, 0, 0.2145]], "starting_structure": "a measured one from the Crystallography Open Database"}, "defect_in_r²SCAN+rVV10": {"supercell_vectors_Å": [[10.716, -3.712, 0.0], [-4.286, 2.475, -10.307], [0.0, 14.849, 0.0]], "the_16_nearest_atoms_from_the_guest_by_charge_Å": {"-1": [["Sb", 1.75, -1.02, 0.66], ["Sb", -1.76, -1.04, 0.62], ["Sb", -0.01, 2.05, 0.65], ["Te", -2.18, 1.21, 2.72], ["Te", 2.19, 1.2, 2.74], ["Te", -0.01, -2.58, 2.7], ["Te", -2.09, 3.5, -1.03], ["Te", 2.15, 3.5, -1.06], ["Te", 4.22, -0.08, -1.03], ["Te", -4.23, -0.05, -1.04], ["Te", -2.06, -3.72, -1.05], ["Te", 2.1, -3.72, -1.01], ["Te", 2.09, 1.13, -3.91], ["Te", -2.12, 1.12, -3.92], ["Sb", -0.02, -0.06, 4.7], ["Te", -0.01, -2.57, -4.02]]}}}, "notes": {"on all the methods": ["Charges from +1 to −1 were calculated, in a supercell of 50 atoms whose images lie 11.3 Å apart. There, at one mean-value k-point, away from Γ, VASP relaxed 31 defect structures with PBEsol, and then, with r²SCAN+rVV10, the best at each charge that the defect held. A relaxation stops, often at its first step in the second functional, once it is predicted to gain under 4 meV more in the first or 8 meV in the second (16 after its first step), and that gain is counted. One that runs out of steps may have up to 50 meV left. The size correction (after Kumagai and Oba) uses a static permittivity of 32 to over 200 by axis. Across a direct gap of only 0.29 eV that permittivity may be too large, and so the correction too small. It may also be unconverged. Of the structures in PBEsol, 4 began from random distortions on the reported site, at a charge of −1. Where PBEsol left other forms near the best there, the lowest few were relaxed in r²SCAN+rVV10 too. Last, one in PBEsol began from the best structure of a nearby charge. That stage found no clearly lower state that is counted. Each of two sites of Te had its own search through the charges. The numbers here are for the site Te2, on which the defect costs least in r²SCAN+rVV10, to within 0.05 eV, at a charge of −1.", "The levels on the other site are only for information, and are from r²SCAN+rVV10's energies in the first supercell, counted from HSE06's valence-band top. On Te1 it costs 0.04 eV more in mid-gap, and has (0/−1) shallow, under 0.01 eV from the valence-band top by a hydrogen-like model.", "Only the nearest neighbours are listed, so longer bonds may be left out.", "An element's sites are numbered in the order in which the structure lists them.", "Every value leaves out spin–orbit coupling, which in r²SCAN+rVV10 narrows the host's gap by 0.16 eV (59%).", "The host was relaxed with its symmetry kept. On a coarser k-mesh that both codes took, VASP's gap with the supercell's PAW files differs from our DFT code's in HSE06 by −0.080 eV (−18.4%), and in DD-RSH-CAM by −0.078 eV (−27.9%). The conduction-band bottom is set by our DFT code's gap, so depths below it from VASP's cells would change by as much against VASP's own.", "DD-RSH-CAM's share of exact exchange comes from the electronic permittivity in r²SCAN, and wasn't made self-consistent. Fitted to the screening in the random-phase approximation on r²SCAN's bands, its inverse range is 1.18 Å⁻¹.", "Spin–orbit coupling closes the host's gap in r²SCAN, or nearly does, and may invert its bands, so that gap's change may understate how far the edges move.", "The search can still miss a lower structure. In 91 settled defects of a random sample, twelve further random starting structures at each charge that they held lowered the least energy at some Fermi level by over 0.1 eV in 11, in r²SCAN's first supercell. The median of those falls was 0.4 eV (17% of the gap), and the largest 1.9 eV. Counting unstable charges too, 27 of 424 states fell by over 0.1 eV. This record's values include no such further random structures.", "To scale any error here, 0.1 eV is 23% of this crystal's gap in HSE06. The tests and other runs of ours that the methods' notes cite mostly used earlier builds of the programs."], "on r²SCAN+rVV10": ["Aligned by the mean electrostatic potential, HSE06's valence-band top lies 0.16 eV below r²SCAN+rVV10's, and its conduction-band bottom 0.02 eV above r²SCAN+rVV10's, whose gap is 0.26 eV with the supercell's settings. Unless it is said below, a deep level stays put while those edges move, so its depth changes by that edge's shift.", "With r²SCAN+rVV10, VASP also relaxed the states that are stable or nearly so in a larger supercell, of 95 atoms whose images lie 14.9 Å apart, and corrected them likewise. That changed their energies by +0.01 eV at −1. In that cell they and the perfect crystal were last relaxed with four k-points in place of one, which by itself changed their energies by up to 0.02 eV. The results include those changes, while the structures are the first cell's. Any other charge takes the change of the nearest one that was repeated. Counting from the valence-band top, the first cell alone gave (0/−1) shallow, under 0.01 eV from the valence-band top by a hydrogen-like model.", "The level (0/−1) is shallow: no deeper state of its hole was found by a search that began in PBEsol, and a hydrogen-like model with a calculated band mass of 0.13 free-electron masses binds it by under 0.01 eV.", "At a charge of −1, it has 3 Sb at 2.14 Å, where Te had 3 Sb at 3.00 Å, and lies 1.0 Å off the site.", "With the Fermi level at the valence-band top, the formation energy is 4.28 eV at a charge of +1. By these runs that charge is never stable, and in a larger cell the defect may not keep it.", "N₂ is taken as no richer than at 1000 K and 1 bar, and all else is at 0 K.", "The chemical potentials rest on energies at 0 K in r²SCAN+rVV10, by our DFT code, of the elements, the host and any competing phases, each relaxed within its symmetry and searched for lower magnetic states in small cells. Those phases were picked from lists of known and predicted crystals by earlier calculations and learned potentials' estimates, so one may have been missed. Unmeasured cells that seem to be only the host with a little of the guest weren't counted."], "on HSE06": ["Our DFT code then relaxed the perfect cell and four of the defect's structures in HSE06, on the same lattice but without dispersion forces. The perfect cell's atoms moved by up to 0.03 Å, which gained 0.04 eV, and the defect's structures were given the same moves beforehand. The valence-band top and the gap of 0.47 eV are HSE06's by our DFT code for the crystal's own cell, whose atoms were relaxed likewise, but on a k-mesh and with its symmetry kept. That widened the gap by 0.04 eV.", "At each structure's end our DFT code searched for a lower electronic state, with the net spin free. The atoms were held in that search, so it can miss a state that is lower only once they have moved. For the states that count it found none more than 0.03 eV lower.", "With r²SCAN+rVV10, VASP also relaxed the states that are stable or nearly so in a larger supercell, of 95 atoms whose images lie 14.9 Å apart, and corrected them likewise. That changed their energies by +0.01 eV at −1. In that cell they and the perfect crystal were last relaxed with four k-points in place of one, which by itself changed their energies by up to 0.02 eV. HSE06 wasn't run in that cell, and its energies at those charges are given the same changes. Any other charge takes the change of the nearest one that was repeated.", "As the Fermi level rises through the gap, the defect's charge goes from 0 to −1. (0/−1) is shallow: no deeper state of its hole was found, and a hydrogen-like model with a calculated band mass of 0.13 free-electron masses binds it by under 0.01 eV. No positive state was found to be stable in the gap.", "Counting from the valence-band top, the study from r²SCAN+rVV10's energies, in HSE06's gap of 0.43 eV on r²SCAN's structure, has (0/−1) shallow, under 0.01 eV from the valence-band top by a hydrogen-like model.", "At a charge of −1, it has 3 Sb at 2.12 Å, where Te had 3 Sb at 2.99 Å, and lies 1.0 Å off the site.", "The defect's own relaxation in HSE06 gained 0.06 eV at +1, 0.07 eV at 0 and 0.05 eV at −1.", "These further numbers aren't settled. Another state at a charge of 0 isn't counted, since some of the charge is in a band. If it is counted, then by HSE06's own states, at +1, 0 and −1, (0/−1) lies 0.19 eV inside the valence band. The energy of so spread a hole depends on the cell. At its one k-point, the perfect crystal's highest filled level lies 0.29 eV below the valence-band top, and the hole gains up to 0.08 eV by exchange with itself.", "A shallow level's depth isn't the hybrid's own, since the model takes the mass and permittivity that the study in r²SCAN used."], "on DD-RSH-CAM": ["Our DFT code then relaxed the perfect cell and four of the defect's structures in DD-RSH-CAM, on the same lattice but without dispersion forces. The perfect cell's atoms moved by up to 0.01 Å, which gained 0.00 eV, and the defect's structures were given the same moves beforehand. The valence-band top and the gap of 0.28 eV are DD-RSH-CAM's by our DFT code for the crystal's own cell, whose atoms were relaxed likewise, but on a k-mesh and with its symmetry kept. That hardly changed the gap. DD-RSH-CAM's share of exact exchange falls from 100% at short range to 3% at long range, which is the inverse of the crystal's electronic permittivity, and is half way between at 0.4 Å.", "At each structure's end our DFT code searched for a lower electronic state, with the net spin free. The atoms were held in that search, so it can miss a state that is lower only once they have moved. For the states that count it found none more than 0.03 eV lower.", "With r²SCAN+rVV10, VASP also relaxed the states that are stable or nearly so in a larger supercell, of 95 atoms whose images lie 14.9 Å apart, and corrected them likewise. That changed their energies by +0.01 eV at −1. In that cell they and the perfect crystal were last relaxed with four k-points in place of one, which by itself changed their energies by up to 0.02 eV. DD-RSH-CAM wasn't run in that cell, and its energies at those charges are given the same changes. Any other charge takes the change of the nearest one that was repeated.", "As the Fermi level rises through the gap, the defect's charge goes from 0 to −1. (0/−1) is shallow: no deeper state of its hole was found, and a hydrogen-like model with a calculated band mass of 0.13 free-electron masses binds it by under 0.01 eV. No positive state was found to be stable in the gap.", "Counting from the valence-band top, the study from r²SCAN+rVV10's energies, in HSE06's gap of 0.4 eV, has (0/−1) shallow, under 0.01 eV from the valence-band top by a hydrogen-like model.", "At a charge of −1, it has 3 Sb at 2.13 Å, where Te had 3 Sb at 2.99 Å, and lies 1.0 Å off the site.", "The defect's own relaxation in DD-RSH-CAM gained 0.03 eV at +1, 0.04 eV at 0 and 0.02 eV at −1.", "These further numbers aren't settled. Another state at a charge of 0 isn't counted, since some of the charge is in a band. If it is counted, then by DD-RSH-CAM's own states, at +1, 0 and −1, (0/−1) lies 0.23 eV inside the valence band. The energy of so spread a hole depends on the cell. At its one k-point, the perfect crystal's highest filled level lies 0.30 eV below the valence-band top, and the hole gains up to 0.05 eV by exchange with itself.", "A shallow level's depth isn't the hybrid's own, since the model takes the mass and permittivity that the study in r²SCAN used."]}, "run_times": ["HSE06 single point, with a search for lower states, in our DFT code (50 atoms): 991 s on 8 vCPUs (Intel Xeon).", "HSE06 relaxation, with a search for lower states, in our DFT code, 5 runs (50 atoms): 843 to 2,600 s each on 8 vCPUs (AMD EPYC, Intel Xeon).", "HSE06 band edges of the host in our DFT code, 2 runs (5 atoms): 34 to 36 s each on 16 vCPUs (Intel Xeon).", "HSE06 relaxation of the host's own cell in our DFT code (5 atoms): 22 s on 8 vCPUs (Intel Xeon).", "DD-RSH-CAM single point, with a search for lower states, in our DFT code (50 atoms): 752 s on 8 vCPUs (Intel Xeon).", "DD-RSH-CAM relaxation, with a search for lower states, in our DFT code, 5 runs (50 atoms): 661 to 3,367 s each on 8 vCPUs (Intel Xeon).", "DD-RSH-CAM band edges of the host in our DFT code, 2 runs (5 atoms): 21 to 30 s each on 16 vCPUs (AMD EPYC, Intel Xeon).", "DD-RSH-CAM relaxation of the host's own cell in our DFT code (5 atoms): 43 s on 8 vCPUs (Intel Xeon).", "HSE06 single point of a reference in our DFT code, 2 runs (2 to 3 atoms): 8 to 46 s each on 8 vCPUs (AMD EPYC).", "r²SCAN+rVV10 single point, with a search for lower states, in our DFT code, 2 runs (50 atoms): 189 to 194 s each on 8 vCPUs (Intel Xeon).", "r²SCAN+rVV10 single point of a reference in our DFT code, 2 runs (2 to 3 atoms): 3 to 7 s each on 8 vCPUs (AMD EPYC)."]}